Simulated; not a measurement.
{"formula": "MgNiGa", "space_group": "Imma", "property": "relaxed structure and formation energy", "method": {"name": "r²SCAN", "program": "dft", "known_error": "On alloys and other crystals with few anions or none in our tests, it missed measured formation enthalpies by 0.05 eV per atom and volumes by 1.5% on average. Its competing phases and elements may have used one too. Put on one zero, their energies agreed within 0.13 meV per atom in nine of ten, but about one magnetic run in fifty ended in another state."}, "notes": ["A learned potential took the relaxation's first steps, and DFT finished it. No distortion of lower symmetry was looked for, except any that an order of spins or orbitals brings, so the crystal may be unstable against one.", "The hull is built from a list of measured and predicted phases of these elements, in the same method. Most of those were relaxed by a learned potential and then loosely by DFT, which in a few left the potential's cell as it was.", "In our tests the cohesive energies of 22 transition metals missed by 0.4 eV per atom on average, and a compound carries its elements' errors in proportion.", "The states at the Fermi level are averaged over about 0.1 eV.", "The formation energy is relative to hcp Mg, ferromagnetic fcc Ni and α-Ga."], "structure": {"cell": {"a": 5.051, "b": 5.072, "c": 6.747}, "sites": [["Mg", "4e", 0, 0.25, 0.6357], ["Ni", "4a", 0, 0, 0], ["Ga", "4c", 0.25, 0.25, 0.25]], "relaxed_in": "r²SCAN", "before_relaxation": {"source": "a calculated one from the Open Quantum Materials Database", "space_group": "Imma", "cell": {"a": 5.086, "b": 5.124, "c": 6.821}, "sites": [["Mg", "4e", 0, 0.25, 0.6356], ["Ni", "4a", 0, 0, 0], ["Ga", "4c", 0.25, 0.25, 0.25]]}}, "values": {"formation_energy_eV_per_atom": -0.368, "energy_above_hull_meV_per_atom": 15, "cohesive_energy_eV_per_atom": 3.44, "band_gap_eV": 0.0, "states_at_fermi_level_per_eV_per_atom": 0.29, "unenhanced_sommerfeld_coefficient_mJ_per_K2_per_mol_of_atoms": 0.69, "density_g_per_cm3": 5.87, "volume_Å3_per_atom": 14.4, "magnetic_order": "none", "dimensions_of_bonding": 3, "is_polar": false, "nearest_neighbours_Å": {"Ni–Ga": 2.46, "Mg–Ni": 2.77}, "neighbours": {"Mg": "6 Ni (2 at 2.77 and 4 at 2.97 Å), 6 Ga (2 at 2.89 and 4 at 2.94 Å) and 4 Mg (2 at 2.96 and 2 at 3.13 Å)", "Ni": "4 Ga at 2.46 Å, 2 Ni at 2.54 Å and 6 Mg (2 at 2.77 and 4 at 2.97 Å) [icosahedron]", "Ga": "4 Ni at 2.46 Å, 2 Ga at 2.53 Å and 6 Mg (2 at 2.89 and 4 at 2.94 Å) [icosahedron]"}, "lowest_mixture_of_other_formulas": [{"formula": "Mg2Ni2Ga3", "space_group": "C2/m", "share_of_atoms": 0.538, "formation_energy_eV_per_atom": -0.358, "structure_is_from": "OQMD"}, {"formula": "Mg4Ni5Ga3", "space_group": "Amm2", "share_of_atoms": 0.308, "formation_energy_eV_per_atom": -0.355, "structure_is_from": "our own calculations"}, {"formula": "Mg3Ni2Ga", "space_group": "Fd-3m", "share_of_atoms": 0.154, "formation_energy_eV_per_atom": -0.298}], "energy_above_that_mixture_meV_per_atom": -20}, "notes_on_the_results": {"notes": ["The crystal lies 15 meV per atom above another structure of this formula, one from our own calculations in space group Cmcm. That structure has a formation energy of −0.383 eV per atom and 14.4 Å³ per atom, and is listed with 12 atoms in its primitive cell. On its own mesh of k-points, that structure's gap is zero in r²SCAN.", "The relaxed crystal is itself among the listed phases, one from OQMD.", "No lower state came from starting with parallel or opposed spins.", "Its electrons could fill whole bands, but these overlap the next by at least 1.77 eV."]}, "run_times": {"relaxation_and_ground_state": ["The learned potential PET-OMat, first guess at the structure, which DFT may not use (6 atoms): 13 s on 4 vCPUs (AMD EPYC).", "r²SCAN single point, 12 runs: from 7 s (6 atoms, 384 k-points, light settings) to 21 s (12 atoms, 192 k-points, spin-polarised, light settings) on 4 vCPUs (AMD EPYC), summing to 2.6 min.", "r²SCAN single point, 2 runs (12 atoms, spin-polarised, light settings): 11 s (256 k-points) and 17 s (216 k-points) on 16 vCPUs (AMD EPYC).", "r²SCAN relaxation (6 atoms, 432 k-points, 5 steps): 22 s on 4 vCPUs (AMD EPYC).", "r²SCAN relaxation (6 atoms, 10×10×10 k-mesh, 4 steps): 13 s on 16 vCPUs (AMD EPYC).", "r²SCAN single point with band energies (6 atoms, 8×8×8 k-mesh, bands at 369 k-points): 12 s on 16 vCPUs (Intel Xeon).", "Together these used 27 vCPU-minutes."]}}